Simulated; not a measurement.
{"formula": "Pd6Au3Zn", "space_group": "P2_1/m", "property": "plasma frequency and Fermi velocity", "method": {"name": "r²SCAN", "program": "The DFT code and BoltzTraP2 26.3.1", "known_error": "In our tests on 28 metals, its plasma frequencies missed the measured ones by 13% in the median and were mostly too high, most of all in the magnets Fe and FeSn, at 1.7 and 2.6 times the measured."}, "notes": ["BoltzTraP2 interpolated the bands from 10246 irreducible k-points. The sums over the Fermi surface are at 300 K, without spin–orbit coupling. The plasma frequency is Drude's, unscreened. All electrons are taken to have one mean free path λ, which isn't calculated. Correlations that make electrons heavier are left out."], "caution": "The crystal's structure or ground state is in some doubt; see the notes after the results.", "values": {"plasma_frequency_eV": 4.43, "rms_fermi_velocity_1e5_m_per_s": 4.18, "resistivity_times_mean_free_path_1e-16_ohm_m2": 12.6, "lowest_plasma_frequency_eV": 3.8, "highest_plasma_frequency_eV": 4.79, "resistivity_times_mean_free_path_along_best_axis_1e-16_ohm_m2": 10.2, "resistivity_times_mean_free_path_along_worst_axis_1e-16_ohm_m2": 17.1}, "structure": {"cell": {"a": 8.675, "b": 4.004, "c": 8.937, "beta": 92.47}, "sites": [["Pd", "2e", 0.0497, 0.25, 0.4004], ["Pd", "2e", 0.274, 0.25, 0.0086], ["Pd", "2e", 0.3486, 0.25, 0.3061], ["Pd", "2e", 0.4547, 0.25, 0.6078], ["Pd", "2e", 0.6297, 0.25, 0.1809], ["Pd", "2e", 0.8429, 0.25, 0.7984], ["Au", "2e", 0.1554, 0.25, 0.7082], ["Au", "2e", 0.7466, 0.25, 0.4941], ["Au", "2e", 0.947, 0.25, 0.0963], ["Zn", "2e", 0.5566, 0.25, 0.8879]], "relaxed_in": "r²SCAN", "starting_structure": "a calculated one from the Alexandria database"}, "ground_state": {"method": "r²SCAN", "program": "dft", "energy_above_hull_meV_per_atom": 14, "magnetic_order": "none"}, "notes_on_the_results": {"notes": ["The plasma frequency is 4.79 eV along b, 4.65 at 19° from c and 3.80 at 19° from the normal to the bc plane, with a root mean square of 4.43. On their own k-mesh, these sums have 0.67 states per eV and atom at the Fermi level.", "The resistivity times λ is 10.2 × 10⁻¹⁶ Ω m² along b, 12.3 at 21° from c and 17.1 at 21° from the normal to the bc plane, with a harmonic mean of 12.6.", "The remaining notes are on the crystal's structure and ground state.", "The crystal's relaxation moved far from the starting structure."]}, "run_times": {"this_property": ["r²SCAN single point with band energies, 37 runs (20 atoms, 150 k-points): from 54 s (bands at 202 k-points) to 2.5 min (bands at 539 k-points) on 16 vCPUs, summing to 59 min.", "BoltzTraP2, band interpolation and Boltzmann transport, 4 runs (20 atoms, 12 bands): from 3 s (77 irreducible k-points) to 8 s (1,388 irreducible k-points) on 4 vCPUs (AMD EPYC), summing to 20 s.", "BoltzTraP2, band interpolation and Boltzmann transport, 2 runs (20 atoms, 12 bands): 28 s (3,729 irreducible k-points) and 3.9 min (10,246 irreducible k-points) on 32 vCPUs (AMD EPYC).", "Together these used 18 vCPU-hours."]}}